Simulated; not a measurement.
{"formula": "Sr2CuIn7", "space_group": "P-4m2", "property": "electric field gradients and quadrupole couplings", "method": {"name": "r²SCAN", "program": "dft", "known_error": "In our tests on 74 crystals, 83 quadrupole couplings of various elements lay typically 10% from the measured ones, and within 25% four times in five, though small ones can be far off."}, "notes": ["The gradients are for atoms at rest. Vzz is the tensor's principal value of largest size. A coupling is the size of eQVzz/h, for the isotope's tabulated quadrupole moment Q (Stone, IAEA, INDC(NDS)-0833, 2021). A site's number counts its element's sites in the structure's order.", "Spin–orbit coupling is left out, which can move the gradients at and beside In. In our tests it moved some heavy elements' by next to nothing, and Bi's in Bi₂Se₃ by over half."], "caution": "Some of these results are doubtful; see the notes after them.", "values": {"sites": {"Sr": {"Vzz_1e21_V_per_m2": 1.84, "asymmetry": 0.94, "isotope": "87Sr", "quadrupole_coupling_size_MHz": 13.6, "highest_NQR_line_MHz": 2.09}, "Cu": {"Vzz_1e21_V_per_m2": -1.86, "asymmetry": 0.0, "Vzz_axis": "along c", "isotope": "63Cu", "quadrupole_coupling_size_MHz": 9.87, "highest_NQR_line_MHz": 4.93}, "In1": {"Vzz_1e21_V_per_m2": -7.21, "asymmetry": 0.0, "isotope": "115In", "quadrupole_coupling_size_MHz": 135, "highest_NQR_line_MHz": 22.4}, "In2": {"Vzz_1e21_V_per_m2": -7.93, "asymmetry": 0.0, "isotope": "115In", "quadrupole_coupling_size_MHz": 148, "highest_NQR_line_MHz": 24.7}, "In3": {"Vzz_1e21_V_per_m2": -8.38, "asymmetry": 0.0, "isotope": "115In", "quadrupole_coupling_size_MHz": 156, "highest_NQR_line_MHz": 26.1}, "In4": {"Vzz_1e21_V_per_m2": -5.17, "asymmetry": 0.21, "isotope": "115In", "quadrupole_coupling_size_MHz": 96.5, "highest_NQR_line_MHz": 16.0}, "In5": {"Vzz_1e21_V_per_m2": 1.52, "asymmetry": 0.12, "isotope": "115In", "quadrupole_coupling_size_MHz": 28.4, "highest_NQR_line_MHz": 4.72}}}, "structure": {"cell": {"a": 4.701, "c": 12.281}, "sites": [["Sr", "2g", 0, 0.5, 0.2359], ["Cu", "1a", 0, 0, 0], ["In", "1b", 0.5, 0.5, 0], ["In", "1c", 0.5, 0.5, 0.5], ["In", "1d", 0, 0, 0.5], ["In", "2g", 0, 0.5, 0.6458], ["In", "2g", 0, 0.5, 0.8747]], "relaxed_in": "r²SCAN", "starting_structure": "a guess, made by putting other elements into a known structure and scaling its cell"}, "ground_state": {"method": "r²SCAN", "program": "dft", "energy_above_hull_meV_per_atom": 51, "magnetic_order": "none"}, "notes_on_the_results": {"notes": ["By Löwdin's projections, Cu's d orbitals hold 9.78 electrons, and dxy + dx²−y² − (dxz + dyz)/2 − dz² is +0.01, with z along the axis of Vzz. These counts move charge from anions to cations, so they compare only between sites with like neighbours, and to about 0.03 electron. A positive imbalance makes Vzz more positive, but uneven p orbitals, which aren't counted, often outweigh it.", "At Sr, In1, In2, In3, In4 and In5, a coarser mesh of k-points may change the gradient by up to a quarter, or by 0.04 × 10²¹ V/m² where it is small.", "Where the asymmetry is near 1, Vzz's sign and axis say little."]}, "run_times": {"this_property": ["r²SCAN single point with electric field gradients, 2 runs (10 atoms): 19 s (726 k-points) and 28 s (1,568 k-points) on 16 vCPUs (AMD EPYC).", "r²SCAN single point (10 atoms, 324 k-points): 40 s on 4 vCPUs (AMD EPYC).", "Together these used 15 vCPU-minutes."]}}